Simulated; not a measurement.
{"formula": "Rb2PbO2", "space_group": "P-1", "property": "electric field gradients and quadrupole couplings", "method": {"name": "r²SCAN+rVV10", "program": "dft", "known_error": "In our tests on 74 crystals, 83 quadrupole couplings of various elements lay typically 10% from the measured ones, and within 25% four times in five, though small ones can be far off."}, "notes": ["The gradients are for atoms at rest. Vzz is the tensor's principal value of largest size. A coupling is the size of eQVzz/h, for the isotope's tabulated quadrupole moment Q (Stone, IAEA, INDC(NDS)-0833, 2021). A site's number counts its element's sites in the structure's order.", "Spin–orbit coupling is left out, which can move the gradients at and beside Pb. In our tests it moved some heavy elements' by next to nothing, and Bi's in Bi₂Se₃ by over half.", "We haven't compared a gradient at Pb1 and Pb2 with measurement, so the known error doesn't cover it.", "The remaining notes are on the crystal's structure and ground state.", "The gap in r²SCAN+rVV10 is typically 20 to 30% too narrow, by our tests."], "caution": "Some of these results are doubtful; see the notes after them.", "structure": {"cell": {"a": 7.516, "b": 7.693, "c": 10.283, "alpha": 84.52, "beta": 70.19, "gamma": 60.93}, "sites": [["Rb", "2i", 0.0671, 0.4479, 0.1738], ["Rb", "2i", 0.0682, 0.9398, 0.183], ["Rb", "2i", 0.2415, 0.2605, 0.496], ["Rb", "2i", 0.3897, 0.5725, 0.8655], ["Pb", "2i", 0.3043, 0.7103, 0.4707], ["Pb", "2i", 0.4051, 0.057, 0.8688], ["O", "2i", 0.0703, 0.2127, 0.9773], ["O", "2i", 0.1985, 0.594, 0.3519], ["O", "2i", 0.3399, 0.4868, 0.6272], ["O", "2i", 0.4953, 0.8067, 0.0089]], "relaxed_in": "r²SCAN+rVV10", "starting_structure": "a calculated one from the Materials Project"}, "values": {"sites": {"Rb1": {"Vzz_1e21_V_per_m2": 5.54, "asymmetry": 0.77, "Vzz_axis": "at 15° to its shortest bond (to O)", "isotope": "87Rb", "quadrupole_coupling_size_MHz": 17.9, "highest_NQR_line_MHz": 9.79}, "Rb2": {"Vzz_1e21_V_per_m2": -6.9, "asymmetry": 0.74, "Vzz_axis": "towards a neighbouring O", "isotope": "87Rb", "quadrupole_coupling_size_MHz": 22.3, "highest_NQR_line_MHz": 12.1}, "Rb3": {"Vzz_1e21_V_per_m2": -5.86, "asymmetry": 0.58, "Vzz_axis": "at 44° to its shortest bond (to O)", "isotope": "87Rb", "quadrupole_coupling_size_MHz": 18.9, "highest_NQR_line_MHz": 9.99}, "Rb4": {"Vzz_1e21_V_per_m2": 5.76, "asymmetry": 0.86, "Vzz_axis": "towards a neighbouring O", "isotope": "87Rb", "quadrupole_coupling_size_MHz": 18.6, "highest_NQR_line_MHz": 10.4}, "Pb1": {"Vzz_1e21_V_per_m2": -46.2, "asymmetry": 0.9}, "Pb2": {"Vzz_1e21_V_per_m2": -47.6, "asymmetry": 0.92}, "O1": {"Vzz_1e21_V_per_m2": 7.51, "asymmetry": 0.26, "isotope": "17O", "quadrupole_coupling_size_MHz": 4.65, "highest_NQR_line_MHz": 1.38}, "O2": {"Vzz_1e21_V_per_m2": 7.17, "asymmetry": 0.25, "isotope": "17O", "quadrupole_coupling_size_MHz": 4.44, "highest_NQR_line_MHz": 1.31}, "O3": {"Vzz_1e21_V_per_m2": -6.34, "asymmetry": 0.89, "isotope": "17O", "quadrupole_coupling_size_MHz": 3.93, "highest_NQR_line_MHz": 1.06}, "O4": {"Vzz_1e21_V_per_m2": -6.57, "asymmetry": 0.71, "isotope": "17O", "quadrupole_coupling_size_MHz": 4.07, "highest_NQR_line_MHz": 1.13}}}, "ground_state": {"method": "r²SCAN+rVV10", "program": "dft", "energy_above_hull_meV_per_atom": 0, "magnetic_order": "none"}, "notes_on_the_results": {"notes": ["Where the asymmetry is near 1, Vzz's sign and axis say little.", "The remaining notes are on the crystal's structure and ground state.", "Learned potentials relaxed some other structures of this formula and put them higher, and DFT didn't calculate them, so one may still be lower."]}, "run_times": {"this_property": ["r²SCAN+rVV10 single point with electric field gradients (20 atoms, 90 k-points): 24 s on 16 vCPUs (AMD EPYC)."]}}